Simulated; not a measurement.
{"material": "amorphous Sc₀.₈Ba₀.₂O₁.₄ on 4H-SiC", "family": "amorphous insulators on GaN and silicon carbide", "design": {"channel": "4H-SiC", "host": "Sc", "guest": "Ba", "share": 0.2, "nitrogen": 0}, "what": "one periodic stack of amorphous Sc₀.₈Ba₀.₂O₁.₄ and 4H-SiC(0001), with two interfaces", "formula": "Ba8Sc32C120H24O68Si120", "method": "Quenched from the melt with the learned potential PET-MAD, and partly relaxed in r²SCAN with the channel's inner planes held. The barriers use this stack's line-up, HSE06 edges for the channel, and dielectric-dependent PBE0 edges for the vibrating glass. The channel is two mirrored halves, whose backs are capped with hydrogen and face each other across a gap.", "check_against_measurements": {"summary": "Barriers for holes were compared with 18 photoemission values from three groups, mostly of simple oxides on GaN. A change of insulator within one group's values was 0.63 eV off, against 1.03 eV for predicting no change, but among the metal oxides alone it was hardly better than predicting no change. Barriers for electrons failed the same check (1.6 eV off, no better than no change), and oxynitrides, the interface's own dipole and the other properties are unchecked.", "properties": {"barrier for holes": {"bar": "missed, with an error in a change of 0.63 eV, where 0.5 was allowed and predicting no change gives 1.03", "least_change_taken_as_resolved": "0.65 eV"}}, "failed": {"barrier for electrons": "an error in a change of 1.63 eV, against a bar of 0.50 and 1.60 for predicting no change"}}, "known_limit": "Against 12 measured cases on GaN and SiC, ten of this method's conduction edges were within about 0.8 eV, as often high as low. MgO's was about 3 eV too low, and that of an oxide of Al and Ti 1.5 eV too high. So a change in the barrier for electrons between insulators was no better than predicting none.", "caveats": ["By our own rule, a cell is partly crystallised if its cations' strongest Bragg peak is over half a perfect crystal's. Glassy ones have 0.15 to 0.4 of it, and some lie between.", "The hybrid's gaps of these glasses can miss those of real films by about 2 eV either way. Silica's is 9.9 eV against a measured 8.9 (Afanas'ev and Stesmans, 2000), and MgO's barriers on GaN are 2.3 eV for holes and 0.1 for electrons, against a measured 1.2 and 2.8 (Supardan and colleagues, 2019)."], "quench_ps": 13.8, "partly_crystallised": false, "strongest_bragg_peak_of_the_cations": 0.203, "barriers_ev": {"electrons": 0.916, "holes": 1.552}, "r2scan_gap_at_one_k_point_ev": 1.899, "largest_force_left_ev_angstrom": 0.34, "structure_from_learned_potential": {"lattice_angstrom": [[9.228, 5.328, 0.0], [-9.228, 5.328, 0.0], [0.0, 0.0, 46.253]], "sites_fractional": [["Si", 0.0028, 0.5052, 0.5938], ["Si", 0.1703, 0.8378, 0.5922], ["Si", 0.998, 0.0031, 0.5928], ["Si", 0.1697, 0.337, 0.5937], ["Si", 0.3313, 0.667, 0.593], ["Si", 0.3335, 0.1687, 0.5945], ["Si", 0.5026, 0.5009, 0.5927], ["Si", 0.6699, 0.8367, 0.5939], ["Si", 0.5011, 0.9942, 0.5938], ["Si", 0.6672, 0.3339, 0.5933], ["Si", 0.836, 0.6697, 0.5869], ["Si", 0.8373, 0.1704, 0.5938], ["C", 0.1666, 0.6694, 0.5788], ["C", 0.3372, 0.0034, 0.5797], ["C", 0.167, 0.1681, 0.5797], ["C", 0.3354, 0.5018, 0.5792], ["C", 0.5015, 0.8305, 0.5789], ["C", 0.5002, 0.3331, 0.5793], ["C", 0.6682, 0.6698, 0.5788], ["C", 0.8333, 0.0023, 0.579], ["C", 0.6678, 0.1664, 0.5801], ["C", 0.8349, 0.5008, 0.5787], ["C", 0.0028, 0.8382, 0.5785], ["C", 0.0025, 0.3378, 0.5797], ["Si", 0.1668, 0.6669, 0.5382], ["Si", 0.3346, 0.001, 0.5387], ["Si", 0.1668, 0.1672, 0.5387], ["Si", 0.3334, 0.5001, 0.5385], ["Si", 0.5003, 0.8329, 0.5384], ["Si", 0.4993, 0.3324, 0.5385], ["Si", 0.6662, 0.6673, 0.5377], ["Si", 0.833, 0.0007, 0.5384], ["Si", 0.6665, 0.1662, 0.5389], ["Si", 0.8336, 0.4994, 0.5377], ["Si", 0.0009, 0.8347, 0.5375], ["Si", 0.0006, 0.3342, 0.5387], ["C", 0.1667, 0.5, 0.5246], ["C", 0.3333, 0.8333, 0.5246], ["C", 0.1667, 1.0, 0.5246], ["C", 0.3333, 0.3333, 0.5246], ["C", 0.5, 0.6667, 0.5246], ["C", 0.5, 0.1667, 0.5246], ["C", 0.6667, 0.5, 0.5246], ["C", 0.8333, 0.8333, 0.5246], ["C", 0.6667, 1.0, 0.5246], ["C", 0.8333, 0.3333, 0.5246], ["C", 0.0, 0.6667, 0.5246], ["C", 0.0, 0.1667, 0.5246], ["Si", 0.1667, 0.5, 0.4836], ["Si", 0.3333, 0.8333, 0.4836], ["Si", 0.1667, 1.0, 0.4836], ["Si", 0.3333, 0.3333, 0.4836], ["Si", 0.5, 0.6667, 0.4836], ["Si", 0.5, 0.1667, 0.4836], ["Si", 0.6667, 0.5, 0.4836], ["Si", 0.8333, 0.8333, 0.4836], ["Si", 0.6667, 1.0, 0.4836], ["Si", 0.8333, 0.3333, 0.4836], ["Si", 0.0, 0.6667, 0.4836], ["Si", 0.0, 0.1667, 0.4836], ["C", 0.1667, 0.6667, 0.47], ["C", 0.3333, 0.0, 0.47], ["C", 0.1667, 0.1667, 0.47], ["C", 0.3333, 0.5, 0.47], ["C", 0.5, 0.8333, 0.47], ["C", 0.5, 0.3333, 0.47], ["C", 0.6667, 0.6667, 0.47], ["C", 0.8333, 0.0, 0.47], ["C", 0.6667, 0.1667, 0.47], ["C", 0.8333, 0.5, 0.47], ["C", 0.0, 0.8333, 0.47], ["C", 0.0, 0.3333, 0.47], ["Si", 0.1667, 0.6667, 0.4292], ["Si", 0.3333, 0.0, 0.4292], ["Si", 0.1667, 0.1667, 0.4292], ["Si", 0.3333, 0.5, 0.4292], ["Si", 0.5, 0.8333, 0.4292], ["Si", 0.5, 0.3333, 0.4292], ["Si", 0.6667, 0.6667, 0.4292], ["Si", 0.8333, 0.0, 0.4292], ["Si", 0.6667, 0.1667, 0.4292], ["Si", 0.8333, 0.5, 0.4292], ["Si", 0.0, 0.8333, 0.4292], ["Si", 0.0, 0.3333, 0.4292], ["C", 1.0, 0.5, 0.4157], ["C", 0.1667, 0.8333, 0.4157], ["C", 0.0, 0.0, 0.4157], ["C", 0.1667, 0.3333, 0.4157], ["C", 0.3333, 0.6667, 0.4157], ["C", 0.3333, 0.1667, 0.4157], ["C", 0.5, 0.5, 0.4157], ["C", 0.6667, 0.8333, 0.4157], ["C", 0.5, 1.0, 0.4157], ["C", 0.6667, 0.3333, 0.4157], ["C", 0.8333, 0.6667, 0.4157], ["C", 0.8333, 0.1667, 0.4157], ["Si", 1.0, 0.5, 0.3747], ["Si", 0.1667, 0.8333, 0.3747], ["Si", 0.0, 0.0, 0.3747], ["Si", 0.1667, 0.3333, 0.3747], ["Si", 0.3333, 0.6667, 0.3747], ["Si", 0.3333, 0.1667, 0.3747], ["Si", 0.5, 0.5, 0.3747], ["Si", 0.6667, 0.8333, 0.3747], ["Si", 0.5, 1.0, 0.3747], ["Si", 0.6667, 0.3333, 0.3747], ["Si", 0.8333, 0.6667, 0.3747], ["Si", 0.8333, 0.1667, 0.3747], ["C", 0.1667, 0.6667, 0.3611], ["C", 0.3333, 0.0, 0.3611], ["C", 0.1667, 0.1667, 0.3611], ["C", 0.3333, 0.5, 0.3611], ["C", 0.5, 0.8333, 0.3611], ["C", 0.5, 0.3333, 0.3611], ["C", 0.6667, 0.6667, 0.3611], ["C", 0.8333, 0.0, 0.3611], ["C", 0.6667, 0.1667, 0.3611], ["C", 0.8333, 0.5, 0.3611], ["C", 0.0, 0.8333, 0.3611], ["C", 0.0, 0.3333, 0.3611], ["H", 0.1667, 0.6667, 0.338], ["H", 0.3333, 0.0, 0.338], ["H", 0.1667, 0.1667, 0.338], ["H", 0.3333, 0.5, 0.338], ["H", 0.5, 0.8333, 0.338], ["H", 0.5, 0.3333, 0.338], ["H", 0.6667, 0.6667, 0.338], ["H", 0.8333, 0.0, 0.338], ["H", 0.6667, 0.1667, 0.338], ["H", 0.8333, 0.5, 0.338], ["H", 0.0, 0.8333, 0.338], ["H", 0.0, 0.3333, 0.338], ["Si", 0.0023, 0.508, 0.999], ["Si", 0.1677, 0.8384, 0.9999], ["Si", 0.9998, 0.9994, 0.0011], ["Si", 0.1674, 0.3348, 0.0074], ["Si", 0.3303, 0.6708, 0.9991], ["Si", 0.3388, 0.1684, 0.0004], ["Si", 0.5011, 0.5018, 0.9993], ["Si", 0.6687, 0.8335, 0.0006], ["Si", 0.5025, 0.0006, 0.9982], ["Si", 0.6666, 0.3338, 0.9997], ["Si", 0.8339, 0.6679, 0.9988], ["Si", 0.8335, 0.1657, 0.9979], ["C", 0.167, 0.6706, 0.0137], ["C", 0.3366, 0.0018, 0.0134], ["C", 0.1692, 0.1678, 0.0138], ["C", 0.3338, 0.5038, 0.013], ["C", 0.5, 0.8331, 0.0131], ["C", 0.5012, 0.3358, 0.0138], ["C", 0.667, 0.6664, 0.0134], ["C", 0.8346, 0.0022, 0.0138], ["C", 0.6686, 0.1672, 0.0125], ["C", 0.8337, 0.5007, 0.0133], ["C", 0.9997, 0.8339, 0.0139], ["C", 0.9996, 0.3359, 0.0121], ["Si", 0.1667, 0.6679, 0.0543], ["Si", 0.3346, 0.0002, 0.0542], ["Si", 0.1672, 0.1663, 0.0553], ["Si", 0.3342, 0.5016, 0.0549], ["Si", 0.4998, 0.8337, 0.054], ["Si", 0.5009, 0.3339, 0.0544], ["Si", 0.6671, 0.6664, 0.0542], ["Si", 0.8328, 0.0001, 0.0544], ["Si", 0.6667, 0.1662, 0.0537], ["Si", 0.8334, 0.5005, 0.054], ["Si", 0.9994, 0.8326, 0.0544], ["Si", 0.9988, 0.3337, 0.0546], ["C", 0.1667, 0.5, 0.0679], ["C", 0.3333, 0.8333, 0.0679], ["C", 0.1667, 1.0, 0.0679], ["C", 0.3333, 0.3333, 0.0679], ["C", 0.5, 0.6667, 0.0679], ["C", 0.5, 0.1667, 0.0679], ["C", 0.6667, 0.5, 0.0679], ["C", 0.8333, 0.8333, 0.0679], ["C", 0.6667, 1.0, 0.0679], ["C", 0.8333, 0.3333, 0.0679], ["C", 0.0, 0.6667, 0.0679], ["C", 0.0, 0.1667, 0.0679], ["Si", 0.1667, 0.5, 0.1089], ["Si", 0.3333, 0.8333, 0.1089], ["Si", 0.1667, 1.0, 0.1089], ["Si", 0.3333, 0.3333, 0.1089], ["Si", 0.5, 0.6667, 0.1089], ["Si", 0.5, 0.1667, 0.1089], ["Si", 0.6667, 0.5, 0.1089], ["Si", 0.8333, 0.8333, 0.1089], ["Si", 0.6667, 1.0, 0.1089], ["Si", 0.8333, 0.3333, 0.1089], ["Si", 0.0, 0.6667, 0.1089], ["Si", 0.0, 0.1667, 0.1089], ["C", 0.1667, 0.6667, 0.1225], ["C", 0.3333, 0.0, 0.1225], ["C", 0.1667, 0.1667, 0.1225], ["C", 0.3333, 0.5, 0.1225], ["C", 0.5, 0.8333, 0.1225], ["C", 0.5, 0.3333, 0.1225], ["C", 0.6667, 0.6667, 0.1225], ["C", 0.8333, 0.0, 0.1225], ["C", 0.6667, 0.1667, 0.1225], ["C", 0.8333, 0.5, 0.1225], ["C", 0.0, 0.8333, 0.1225], ["C", 0.0, 0.3333, 0.1225], ["Si", 0.1667, 0.6667, 0.1633], ["Si", 0.3333, 0.0, 0.1633], ["Si", 0.1667, 0.1667, 0.1633], ["Si", 0.3333, 0.5, 0.1633], ["Si", 0.5, 0.8333, 0.1633], ["Si", 0.5, 0.3333, 0.1633], ["Si", 0.6667, 0.6667, 0.1633], ["Si", 0.8333, 0.0, 0.1633], ["Si", 0.6667, 0.1667, 0.1633], ["Si", 0.8333, 0.5, 0.1633], ["Si", 0.0, 0.8333, 0.1633], ["Si", 0.0, 0.3333, 0.1633], ["C", 1.0, 0.5, 0.1768], ["C", 0.1667, 0.8333, 0.1768], ["C", 0.0, 0.0, 0.1768], ["C", 0.1667, 0.3333, 0.1768], ["C", 0.3333, 0.6667, 0.1768], ["C", 0.3333, 0.1667, 0.1768], ["C", 0.5, 0.5, 0.1768], ["C", 0.6667, 0.8333, 0.1768], ["C", 0.5, 1.0, 0.1768], ["C", 0.6667, 0.3333, 0.1768], ["C", 0.8333, 0.6667, 0.1768], ["C", 0.8333, 0.1667, 0.1768], ["Si", 1.0, 0.5, 0.2177], ["Si", 0.1667, 0.8333, 0.2177], ["Si", 0.0, 0.0, 0.2177], ["Si", 0.1667, 0.3333, 0.2177], ["Si", 0.3333, 0.6667, 0.2177], ["Si", 0.3333, 0.1667, 0.2177], ["Si", 0.5, 0.5, 0.2177], ["Si", 0.6667, 0.8333, 0.2177], ["Si", 0.5, 1.0, 0.2177], ["Si", 0.6667, 0.3333, 0.2177], ["Si", 0.8333, 0.6667, 0.2177], ["Si", 0.8333, 0.1667, 0.2177], ["C", 0.1667, 0.6667, 0.2314], ["C", 0.3333, 0.0, 0.2314], ["C", 0.1667, 0.1667, 0.2314], ["C", 0.3333, 0.5, 0.2314], ["C", 0.5, 0.8333, 0.2314], ["C", 0.5, 0.3333, 0.2314], ["C", 0.6667, 0.6667, 0.2314], ["C", 0.8333, 0.0, 0.2314], ["C", 0.6667, 0.1667, 0.2314], ["C", 0.8333, 0.5, 0.2314], ["C", 0.0, 0.8333, 0.2314], ["C", 0.0, 0.3333, 0.2314], ["H", 0.1667, 0.6667, 0.2545], ["H", 0.3333, 0.0, 0.2545], ["H", 0.1667, 0.1667, 0.2545], ["H", 0.3333, 0.5, 0.2545], ["H", 0.5, 0.8333, 0.2545], ["H", 0.5, 0.3333, 0.2545], ["H", 0.6667, 0.6667, 0.2545], ["H", 0.8333, 0.0, 0.2545], ["H", 0.6667, 0.1667, 0.2545], ["H", 0.8333, 0.5, 0.2545], ["H", 0.0, 0.8333, 0.2545], ["H", 0.0, 0.3333, 0.2545], ["O", 0.391, 0.797, 0.8117], ["Sc", 0.4157, 0.6966, 0.7736], ["Sc", 0.0227, 0.5029, 0.8705], ["O", 0.659, 0.335, 0.9643], ["O", 0.7463, 0.5238, 0.7875], ["O", 0.6789, 0.84, 0.6294], ["O", 0.911, 0.7744, 0.7428], ["O", 0.0477, 0.2254, 0.7959], ["Sc", 0.1586, 0.7017, 0.6596], ["Sc", 0.1418, 0.3409, 0.8315], ["O", 0.2838, 0.0751, 0.6884], ["O", 0.0071, 0.5231, 0.964], ["O", 0.678, 0.3462, 0.6279], ["Sc", 0.0978, 0.9763, 0.8196], ["Sc", 0.3695, 0.2319, 0.8474], ["Sc", 0.1669, 0.031, 0.9365], ["O", 0.9904, 0.0153, 0.6866], ["Sc", 0.8376, 0.0186, 0.6589], ["O", 0.3614, 0.8046, 0.9101], ["O", 0.4475, 0.5988, 0.6768], ["O", 0.1772, 0.3454, 0.6289], ["Sc", 0.7031, 0.3502, 0.7569], ["O", 0.4284, 0.0972, 0.868], ["O", 0.6199, 0.6937, 0.784], ["Sc", 0.0554, 0.6921, 0.7526], ["O", 0.219, 0.6663, 0.8606], ["O", 0.6761, 0.8382, 0.9654], ["O", 0.993, 0.5783, 0.9096], ["O", 0.4808, 0.3442, 0.7578], ["O", 0.0004, 0.0371, 0.9115], ["Ba", 0.3942, 0.0139, 0.7746], ["O", 0.6751, 0.9448, 0.9132], ["Sc", 0.3668, 0.3982, 0.6587], ["O", 0.1459, 0.8552, 0.8448], ["O", 0.0466, 0.7952, 0.6779], ["O", 0.6547, 0.9221, 0.6857], ["Sc", 0.135, 0.2184, 0.8886], ["Ba", 0.4475, 0.6633, 0.8541], ["O", 0.6533, 0.4226, 0.9135], ["O", 0.7089, 0.2491, 0.7923], ["O", 0.8432, 0.1628, 0.9628], ["O", 0.2946, 0.2286, 0.9143], ["Sc", 0.4868, 0.7849, 0.656], ["Ba", 0.9174, 0.7734, 0.8794], ["O", 0.5076, 0.9936, 0.9629], ["Sc", 0.0958, 0.932, 0.7145], ["O", 0.188, 0.1375, 0.7368], ["Sc", 0.1423, 0.9932, 0.6544], ["Sc", 0.67, 0.0417, 0.7223], ["O", 0.5525, 0.9027, 0.7541], ["O", 0.4025, 0.6024, 0.737], ["O", 0.0595, 0.7841, 0.792], ["Sc", 0.5256, 0.4772, 0.7921], ["Sc", 0.8406, 0.7415, 0.7844], ["O", 0.5157, 0.5056, 0.6274], ["Sc", 0.8258, 0.5065, 0.9403], ["Ba", 0.6442, 0.7043, 0.7186], ["O", 0.1367, 0.3604, 0.744], ["Sc", 0.5066, 0.8303, 0.9407], ["O", 0.5003, 0.9702, 0.6283], ["Sc", 0.0391, 0.4115, 0.7738], ["Ba", 0.7733, 0.575, 0.6555], ["O", 0.3387, 0.1679, 0.9652], ["Sc", 0.2247, 0.2692, 0.771], ["Sc", 0.1703, 0.7117, 0.9352], ["O", 0.8835, 0.8809, 0.8167], ["O", 0.0086, 0.0058, 0.9662], ["Sc", 0.0297, 0.1955, 0.7138], ["O", 0.187, 0.6291, 0.7733], ["O", 0.1906, 0.3487, 0.6853], ["O", 0.3117, 0.3867, 0.8602], ["O", 0.2109, 0.8657, 0.7363], ["O", 0.1309, 0.1157, 0.8529], ["O", 0.0028, 0.5141, 0.6292], ["Sc", 0.1714, 0.6986, 0.8171], ["O", 0.9134, 0.4634, 0.7498], ["O", 0.3222, 0.6762, 0.9638], ["Sc", 0.7458, 0.4097, 0.822], ["O", 0.3291, 0.4632, 0.799], ["O", 0.8846, 0.1999, 0.6845], ["O", 0.8536, 0.175, 0.629], ["O", 0.8502, 0.0979, 0.7418], ["Sc", 0.8416, 0.0016, 0.94], ["Sc", 0.478, 0.3486, 0.9385], ["O", 0.9873, 0.9947, 0.6282], ["O", 0.4863, 0.4969, 0.9645], ["O", 0.1643, 0.8466, 0.6272], ["O", 0.0783, 0.5235, 0.6841], ["O", 0.3171, 0.6688, 0.6279], ["O", 0.5083, 0.3774, 0.6871], ["O", 0.0523, 0.4673, 0.8199], ["O", 0.1569, 0.8792, 0.9087], ["O", 0.3343, 0.7688, 0.6832], ["O", 0.8707, 0.5317, 0.8527], ["Ba", 0.7652, 0.0253, 0.7939], ["O", 0.834, 0.6642, 0.9637], ["Sc", 0.2729, 0.5591, 0.7032], ["Sc", 0.2866, 0.8875, 0.8767], ["Sc", 0.4035, 0.2333, 0.7173], ["O", 0.5541, 0.3912, 0.8297], ["O", 0.5805, 0.1827, 0.7274], ["O", 0.2828, 0.1545, 0.8047], ["Sc", 0.0255, 0.358, 0.6572], ["Ba", 0.6204, 0.1543, 0.9097], ["Ba", 0.5459, 0.1524, 0.6645], ["O", 0.028, 0.3172, 0.8719], ["O", 0.1684, 0.8509, 0.9647], ["O", 0.3239, 0.1678, 0.6301]]}, "structure_after_r2scan": {"lattice_angstrom": [[9.228, 5.328, 0.0], [-9.228, 5.328, 0.0], [0.0, 0.0, 46.253]], "sites_fractional": [["Si", 0.0036, 0.503, 0.5935], ["Si", 0.1711, 0.836, 0.592], ["Si", 0.9974, 0.0023, 0.5927], ["Si", 0.1691, 0.3352, 0.5934], ["Si", 0.3312, 0.6652, 0.5925], ["Si", 0.3319, 0.1662, 0.5946], ["Si", 0.5001, 0.4975, 0.5923], ["Si", 0.6698, 0.8357, 0.5935], ["Si", 0.501, 0.9926, 0.5933], ["Si", 0.6651, 0.3319, 0.5936], ["Si", 0.8357, 0.6681, 0.5832], ["Si", 0.8367, 0.1692, 0.5938], ["C", 0.1663, 0.6679, 0.5786], ["C", 0.3369, 0.0021, 0.5796], ["C", 0.1662, 0.1665, 0.5796], ["C", 0.3347, 0.5, 0.579], ["C", 0.5014, 0.829, 0.5786], ["C", 0.4991, 0.3311, 0.5793], ["C", 0.6676, 0.6675, 0.5789], ["C", 0.833, 0.0014, 0.579], ["C", 0.6676, 0.1659, 0.5802], ["C", 0.8344, 0.4994, 0.5791], ["C", 0.0026, 0.8368, 0.5786], ["C", 0.0019, 0.3359, 0.5796], ["Si", 0.1671, 0.6667, 0.5382], ["Si", 0.3348, 0.0008, 0.5387], ["Si", 0.1667, 0.1671, 0.5387], ["Si", 0.3331, 0.4994, 0.5384], ["Si", 0.5004, 0.8327, 0.5383], ["Si", 0.4986, 0.3315, 0.5386], ["Si", 0.6657, 0.6669, 0.5372], ["Si", 0.8329, 0.001, 0.5384], ["Si", 0.6662, 0.1659, 0.539], ["Si", 0.8335, 0.4989, 0.5373], ["Si", 0.0012, 0.8348, 0.5371], ["Si", 0.0008, 0.3338, 0.5387], ["C", 0.1667, 0.5, 0.5246], ["C", 0.3333, 0.8333, 0.5246], ["C", 0.1667, 1.0, 0.5246], ["C", 0.3333, 0.3333, 0.5246], ["C", 0.5, 0.6667, 0.5246], ["C", 0.5, 0.1667, 0.5246], ["C", 0.6667, 0.5, 0.5246], ["C", 0.8333, 0.8333, 0.5246], ["C", 0.6667, 1.0, 0.5246], ["C", 0.8333, 0.3333, 0.5246], ["C", 0.0, 0.6667, 0.5246], ["C", 0.0, 0.1667, 0.5246], ["Si", 0.1667, 0.5, 0.4836], ["Si", 0.3333, 0.8333, 0.4836], ["Si", 0.1667, 1.0, 0.4836], ["Si", 0.3333, 0.3333, 0.4836], ["Si", 0.5, 0.6667, 0.4836], ["Si", 0.5, 0.1667, 0.4836], ["Si", 0.6667, 0.5, 0.4836], ["Si", 0.8333, 0.8333, 0.4836], ["Si", 0.6667, 1.0, 0.4836], ["Si", 0.8333, 0.3333, 0.4836], ["Si", 0.0, 0.6667, 0.4836], ["Si", 0.0, 0.1667, 0.4836], ["C", 0.1667, 0.6667, 0.47], ["C", 0.3333, 0.0, 0.47], ["C", 0.1667, 0.1667, 0.47], ["C", 0.3333, 0.5, 0.47], ["C", 0.5, 0.8333, 0.47], ["C", 0.5, 0.3333, 0.47], ["C", 0.6667, 0.6667, 0.47], ["C", 0.8333, 0.0, 0.47], ["C", 0.6667, 0.1667, 0.47], ["C", 0.8333, 0.5, 0.47], ["C", 0.0, 0.8333, 0.47], ["C", 0.0, 0.3333, 0.47], ["Si", 0.1667, 0.6667, 0.4292], ["Si", 0.3333, 0.0, 0.4292], ["Si", 0.1667, 0.1667, 0.4292], ["Si", 0.3333, 0.5, 0.4292], ["Si", 0.5, 0.8333, 0.4292], ["Si", 0.5, 0.3333, 0.4292], ["Si", 0.6667, 0.6667, 0.4292], ["Si", 0.8333, 0.0, 0.4292], ["Si", 0.6667, 0.1667, 0.4292], ["Si", 0.8333, 0.5, 0.4292], ["Si", 0.0, 0.8333, 0.4292], ["Si", 0.0, 0.3333, 0.4292], ["C", 1.0, 0.5, 0.4157], ["C", 0.1667, 0.8333, 0.4157], ["C", 0.0, 0.0, 0.4157], ["C", 0.1667, 0.3333, 0.4157], ["C", 0.3333, 0.6667, 0.4157], ["C", 0.3333, 0.1667, 0.4157], ["C", 0.5, 0.5, 0.4157], ["C", 0.6667, 0.8333, 0.4157], ["C", 0.5, 1.0, 0.4157], ["C", 0.6667, 0.3333, 0.4157], ["C", 0.8333, 0.6667, 0.4157], ["C", 0.8333, 0.1667, 0.4157], ["Si", 1.0, 0.5, 0.3747], ["Si", 0.1667, 0.8333, 0.3747], ["Si", 0.0, 0.0, 0.3747], ["Si", 0.1667, 0.3333, 0.3747], ["Si", 0.3333, 0.6667, 0.3747], ["Si", 0.3333, 0.1667, 0.3747], ["Si", 0.5, 0.5, 0.3747], ["Si", 0.6667, 0.8333, 0.3747], ["Si", 0.5, 1.0, 0.3747], ["Si", 0.6667, 0.3333, 0.3747], ["Si", 0.8333, 0.6667, 0.3747], ["Si", 0.8333, 0.1667, 0.3747], ["C", 0.1667, 0.6667, 0.3611], ["C", 0.3333, 0.0, 0.3611], ["C", 0.1667, 0.1667, 0.3611], ["C", 0.3333, 0.5, 0.3611], ["C", 0.5, 0.8333, 0.3611], ["C", 0.5, 0.3333, 0.3611], ["C", 0.6667, 0.6667, 0.3611], ["C", 0.8333, 0.0, 0.3611], ["C", 0.6667, 0.1667, 0.3611], ["C", 0.8333, 0.5, 0.3611], ["C", 0.0, 0.8333, 0.3611], ["C", 0.0, 0.3333, 0.3611], ["H", 0.1667, 0.6667, 0.338], ["H", 0.3333, 0.0, 0.338], ["H", 0.1667, 0.1667, 0.338], ["H", 0.3333, 0.5, 0.338], ["H", 0.5, 0.8333, 0.338], ["H", 0.5, 0.3333, 0.338], ["H", 0.6667, 0.6667, 0.338], ["H", 0.8333, 0.0, 0.338], ["H", 0.6667, 0.1667, 0.338], ["H", 0.8333, 0.5, 0.338], ["H", 0.0, 0.8333, 0.338], ["H", 0.0, 0.3333, 0.338], ["Si", 0.9999, 0.5046, 0.9993], ["Si", 0.1656, 0.8355, 0.0004], ["Si", 0.9958, 0.9973, 0.0014], ["Si", 0.1653, 0.3331, 0.0073], ["Si", 0.3285, 0.6688, 0.9987], ["Si", 0.3345, 0.1651, 0.0012], ["Si", 0.4973, 0.4979, 0.9988], ["Si", 0.6641, 0.8312, 0.9997], ["Si", 0.4987, 0.9988, 0.9981], ["Si", 0.6626, 0.3304, 1.0], ["Si", 0.832, 0.6661, 0.9984], ["Si", 0.8313, 0.164, 0.9979], ["C", 0.1651, 0.6678, 0.0137], ["C", 0.334, 0.9995, 0.0139], ["C", 0.1657, 0.1657, 0.0141], ["C", 0.332, 0.5022, 0.0129], ["C", 0.4975, 0.8317, 0.0129], ["C", 0.4983, 0.3334, 0.0139], ["C", 0.6645, 0.6647, 0.0126], ["C", 0.8305, 0.9992, 0.0137], ["C", 0.666, 0.1652, 0.0125], ["C", 0.8311, 0.4987, 0.0131], ["C", 0.9975, 0.832, 0.0138], ["C", 0.9976, 0.3337, 0.0125], ["Si", 0.1665, 0.6674, 0.0542], ["Si", 0.3343, 0.9997, 0.0543], ["Si", 0.1666, 0.166, 0.0554], ["Si", 0.3339, 0.5013, 0.0548], ["Si", 0.4992, 0.8333, 0.0538], ["Si", 0.5004, 0.3335, 0.0544], ["Si", 0.6667, 0.666, 0.0537], ["Si", 0.8318, 0.9993, 0.0542], ["Si", 0.6662, 0.1656, 0.0536], ["Si", 0.8329, 0.5002, 0.0539], ["Si", 0.9987, 0.8321, 0.0543], ["Si", 0.9987, 0.3333, 0.0547], ["C", 0.1667, 0.5, 0.0679], ["C", 0.3333, 0.8333, 0.0679], ["C", 0.1667, 1.0, 0.0679], ["C", 0.3333, 0.3333, 0.0679], ["C", 0.5, 0.6667, 0.0679], ["C", 0.5, 0.1667, 0.0679], ["C", 0.6667, 0.5, 0.0679], ["C", 0.8333, 0.8333, 0.0679], ["C", 0.6667, 1.0, 0.0679], ["C", 0.8333, 0.3333, 0.0679], ["C", 0.0, 0.6667, 0.0679], ["C", 0.0, 0.1667, 0.0679], ["Si", 0.1667, 0.5, 0.1089], ["Si", 0.3333, 0.8333, 0.1089], ["Si", 0.1667, 1.0, 0.1089], ["Si", 0.3333, 0.3333, 0.1089], ["Si", 0.5, 0.6667, 0.1089], ["Si", 0.5, 0.1667, 0.1089], ["Si", 0.6667, 0.5, 0.1089], ["Si", 0.8333, 0.8333, 0.1089], ["Si", 0.6667, 1.0, 0.1089], ["Si", 0.8333, 0.3333, 0.1089], ["Si", 0.0, 0.6667, 0.1089], ["Si", 0.0, 0.1667, 0.1089], ["C", 0.1667, 0.6667, 0.1225], ["C", 0.3333, 0.0, 0.1225], ["C", 0.1667, 0.1667, 0.1225], ["C", 0.3333, 0.5, 0.1225], ["C", 0.5, 0.8333, 0.1225], ["C", 0.5, 0.3333, 0.1225], ["C", 0.6667, 0.6667, 0.1225], ["C", 0.8333, 0.0, 0.1225], ["C", 0.6667, 0.1667, 0.1225], ["C", 0.8333, 0.5, 0.1225], ["C", 0.0, 0.8333, 0.1225], ["C", 0.0, 0.3333, 0.1225], ["Si", 0.1667, 0.6667, 0.1633], ["Si", 0.3333, 0.0, 0.1633], ["Si", 0.1667, 0.1667, 0.1633], ["Si", 0.3333, 0.5, 0.1633], ["Si", 0.5, 0.8333, 0.1633], ["Si", 0.5, 0.3333, 0.1633], ["Si", 0.6667, 0.6667, 0.1633], ["Si", 0.8333, 0.0, 0.1633], ["Si", 0.6667, 0.1667, 0.1633], ["Si", 0.8333, 0.5, 0.1633], ["Si", 0.0, 0.8333, 0.1633], ["Si", 0.0, 0.3333, 0.1633], ["C", 1.0, 0.5, 0.1768], ["C", 0.1667, 0.8333, 0.1768], ["C", 0.0, 0.0, 0.1768], ["C", 0.1667, 0.3333, 0.1768], ["C", 0.3333, 0.6667, 0.1768], ["C", 0.3333, 0.1667, 0.1768], ["C", 0.5, 0.5, 0.1768], ["C", 0.6667, 0.8333, 0.1768], ["C", 0.5, 1.0, 0.1768], ["C", 0.6667, 0.3333, 0.1768], ["C", 0.8333, 0.6667, 0.1768], ["C", 0.8333, 0.1667, 0.1768], ["Si", 1.0, 0.5, 0.2177], ["Si", 0.1667, 0.8333, 0.2177], ["Si", 0.0, 0.0, 0.2177], ["Si", 0.1667, 0.3333, 0.2177], ["Si", 0.3333, 0.6667, 0.2177], ["Si", 0.3333, 0.1667, 0.2177], ["Si", 0.5, 0.5, 0.2177], ["Si", 0.6667, 0.8333, 0.2177], ["Si", 0.5, 1.0, 0.2177], ["Si", 0.6667, 0.3333, 0.2177], ["Si", 0.8333, 0.6667, 0.2177], ["Si", 0.8333, 0.1667, 0.2177], ["C", 0.1667, 0.6667, 0.2314], ["C", 0.3333, 0.0, 0.2314], ["C", 0.1667, 0.1667, 0.2314], ["C", 0.3333, 0.5, 0.2314], ["C", 0.5, 0.8333, 0.2314], ["C", 0.5, 0.3333, 0.2314], ["C", 0.6667, 0.6667, 0.2314], ["C", 0.8333, 0.0, 0.2314], ["C", 0.6667, 0.1667, 0.2314], ["C", 0.8333, 0.5, 0.2314], ["C", 0.0, 0.8333, 0.2314], ["C", 0.0, 0.3333, 0.2314], ["H", 0.1667, 0.6667, 0.2545], ["H", 0.3333, 0.0, 0.2545], ["H", 0.1667, 0.1667, 0.2545], ["H", 0.3333, 0.5, 0.2545], ["H", 0.5, 0.8333, 0.2545], ["H", 0.5, 0.3333, 0.2545], ["H", 0.6667, 0.6667, 0.2545], ["H", 0.8333, 0.0, 0.2545], ["H", 0.6667, 0.1667, 0.2545], ["H", 0.8333, 0.5, 0.2545], ["H", 0.0, 0.8333, 0.2545], ["H", 0.0, 0.3333, 0.2545], ["O", 0.3734, 0.7514, 0.8102], ["Sc", 0.3778, 0.6224, 0.7768], ["Sc", 0.9958, 0.4476, 0.8731], ["O", 0.6514, 0.3297, 0.9646], ["O", 0.7451, 0.495, 0.7874], ["O", 0.6793, 0.8345, 0.629], ["O", 0.9009, 0.7498, 0.743], ["O", 0.0417, 0.2041, 0.7976], ["Sc", 0.1503, 0.692, 0.6581], ["Sc", 0.1303, 0.3374, 0.832], ["O", 0.2751, 0.0544, 0.6889], ["O", 0.0024, 0.5159, 0.9642], ["O", 0.6765, 0.3465, 0.6282], ["Sc", 0.0876, 0.9085, 0.8224], ["Sc", 0.3624, 0.1872, 0.8428], ["Sc", 0.1567, 0.0136, 0.9391], ["O", 0.9849, 0.0019, 0.6873], ["Sc", 0.8376, 0.0137, 0.6585], ["O", 0.3367, 0.7741, 0.9061], ["O", 0.4505, 0.597, 0.6761], ["O", 0.1757, 0.3426, 0.6287], ["Sc", 0.685, 0.3248, 0.7556], ["O", 0.4299, 0.0625, 0.8642], ["O", 0.6118, 0.6621, 0.783], ["Sc", 0.0345, 0.6483, 0.7524], ["O", 0.1889, 0.5396, 0.8506], ["O", 0.6649, 0.8366, 0.9643], ["O", 0.982, 0.5514, 0.909], ["O", 0.4671, 0.3146, 0.7586], ["O", 0.9835, 0.0046, 0.9115], ["Ba", 0.3897, 0.964, 0.7695], ["O", 0.6661, 0.9418, 0.9121], ["Sc", 0.3618, 0.3923, 0.658], ["O", 0.11, 0.7553, 0.8487], ["O", 0.0323, 0.7803, 0.6761], ["O", 0.6563, 0.9249, 0.6843], ["Sc", 0.1309, 0.1683, 0.8855], ["Ba", 0.4403, 0.6491, 0.8569], ["O", 0.6479, 0.4312, 0.914], ["O", 0.6871, 0.2076, 0.7887], ["O", 0.842, 0.1624, 0.9629], ["O", 0.2866, 0.2019, 0.9144], ["Sc", 0.4873, 0.7837, 0.6549], ["Ba", 0.8981, 0.7535, 0.8855], ["O", 0.4984, 0.9909, 0.9628], ["Sc", 0.0837, 0.9027, 0.7146], ["O", 0.1778, 0.1076, 0.7371], ["Sc", 0.1361, 0.9834, 0.6548], ["Sc", 0.6978, 0.0642, 0.7197], ["O", 0.5924, 0.916, 0.7493], ["O", 0.395, 0.6185, 0.7359], ["O", 0.0478, 0.7432, 0.7924], ["Sc", 0.5284, 0.4471, 0.7933], ["Sc", 0.8295, 0.7101, 0.7844], ["O", 0.5131, 0.5032, 0.627], ["Sc", 0.8155, 0.4932, 0.9412], ["Ba", 0.6412, 0.7189, 0.7205], ["O", 0.1566, 0.342, 0.7462], ["Sc", 0.4978, 0.8363, 0.939], ["O", 0.5012, 0.9661, 0.6277], ["Sc", 0.0005, 0.3463, 0.7688], ["Ba", 0.75, 0.5663, 0.6571], ["O", 0.3287, 0.1603, 0.9662], ["Sc", 0.2153, 0.2294, 0.7738], ["Sc", 0.1581, 0.6928, 0.9359], ["O", 0.8805, 0.8454, 0.8183], ["O", 0.0004, 0.0033, 0.9665], ["Sc", 0.0447, 0.1897, 0.7138], ["O", 0.1609, 0.5766, 0.7731], ["O", 0.1907, 0.3441, 0.6853], ["O", 0.2795, 0.3145, 0.8555], ["O", 0.1881, 0.8167, 0.734], ["O", 0.1486, 0.0178, 0.8609], ["O", 0.0023, 0.5093, 0.6289], ["Sc", 0.1462, 0.639, 0.8153], ["O", 0.8916, 0.4287, 0.7453], ["O", 0.3209, 0.6742, 0.9632], ["Sc", 0.7538, 0.3606, 0.8198], ["O", 0.3292, 0.4333, 0.7994], ["O", 0.888, 0.1914, 0.6855], ["O", 0.8527, 0.1725, 0.6292], ["O", 0.877, 0.1418, 0.7443], ["Sc", 0.8329, 0.9985, 0.9397], ["Sc", 0.4709, 0.3339, 0.9393], ["O", 0.9869, 0.9919, 0.628], ["O", 0.4786, 0.486, 0.9641], ["O", 0.1646, 0.8442, 0.6269], ["O", 0.0769, 0.5168, 0.6836], ["O", 0.3168, 0.6645, 0.6273], ["O", 0.4946, 0.3611, 0.6864], ["O", 0.9759, 0.4174, 0.8143], ["O", 0.1348, 0.8521, 0.9119], ["O", 0.3308, 0.7654, 0.681], ["O", 0.795, 0.3628, 0.8616], ["Ba", 0.7584, 0.9964, 0.7928], ["O", 0.8338, 0.6605, 0.9631], ["Sc", 0.2766, 0.5663, 0.701], ["Sc", 0.261, 0.8817, 0.8783], ["Sc", 0.3926, 0.2159, 0.717], ["O", 0.5521, 0.3494, 0.8279], ["O", 0.5729, 0.17, 0.7242], ["O", 0.2568, 0.0928, 0.8045], ["Sc", 0.0231, 0.3509, 0.6572], ["Ba", 0.642, 0.1725, 0.8982], ["Ba", 0.5355, 0.1433, 0.6636], ["O", 0.0141, 0.2669, 0.8713], ["O", 0.1662, 0.8429, 0.9653], ["O", 0.3208, 0.1648, 0.6302]]}, "definitions": "The barrier for holes is the channel's valence edge less the insulator's, and that for electrons is the insulator's conduction edge less the channel's. By our own rule, the glass's valence edge passes over one filled level for every 20 anions, which in oxides usually puts it 0.2 to 0.7 eV under the highest, and with nitrogen can put it further. Its conduction edge passes over up to as many empty levels that are spread over fewer than ten atoms.", "run_times": ["r²SCAN and HSE06 on the channel's crystal (8 atoms): 8 s on 16 vCPUs (Intel Xeon).", "melt, quench and vibrations of the glass with PET-MAD, 6 runs (108 atoms): 1,109 to 1,247 s each on 4 vCPUs (Intel Xeon).", "r²SCAN relaxation of the glass in the DFT code, 6 runs (108 atoms): 198 to 375 s each on 16 vCPUs (AMD EPYC, Intel Xeon).", "levels of the glass in the DFT code, once with HSE06 and twice with dielectric-dependent PBE0, 6 runs (108 atoms): 497 to 1,147 s each on 16 vCPUs (Intel Xeon).", "melt and quench of the insulator on the channel with PET-MAD, 10 runs (276 atoms): 620 to 1,332 s each on 16 vCPUs (AMD EPYC, Intel Xeon).", "r²SCAN relaxation of the stack in the DFT code, 10 runs (372 atoms): 246 to 1,023 s each on 16 vCPUs (AMD EPYC, Intel Xeon)."]}